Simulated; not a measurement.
{"material": "amorphous La₀.₉Ca₀.₁O₁.₂₄N₀.₁₄ on GaN", "family": "amorphous insulators on GaN and silicon carbide", "design": {"channel": "GaN", "host": "La", "guest": "Ca", "share": 0.1, "nitrogen": 0.1}, "what": "one periodic stack of amorphous La₀.₉Ca₀.₁O₁.₂₄N₀.₁₄ and GaN(0001), with two interfaces", "formula": "Ca4Ga120La36H18N126O58", "method": "Quenched from the melt with the learned potential PET-MAD, and partly relaxed in r²SCAN with the channel's inner planes held. The barriers use this stack's line-up, HSE06 edges for the channel, and dielectric-dependent PBE0 edges for the vibrating glass. The channel is two mirrored halves, whose backs are capped with hydrogen and face each other across a gap.", "check_against_measurements": {"summary": "Barriers for holes were compared with 18 photoemission values from three groups, mostly of simple oxides on GaN. A change of insulator within one group's values was 0.63 eV off, against 1.03 eV for predicting no change, but among the metal oxides alone it was hardly better than predicting no change. Barriers for electrons failed the same check (1.6 eV off, no better than no change), and oxynitrides, the interface's own dipole and the other properties are unchecked.", "properties": {"barrier for holes": {"bar": "missed, with an error in a change of 0.63 eV, where 0.5 was allowed and predicting no change gives 1.03", "least_change_taken_as_resolved": "0.65 eV"}}, "failed": {"barrier for electrons": "an error in a change of 1.63 eV, against a bar of 0.50 and 1.60 for predicting no change"}}, "known_limit": "Against 12 measured cases on GaN and SiC, ten of this method's conduction edges were within about 0.8 eV, as often high as low. MgO's was about 3 eV too low, and that of an oxide of Al and Ti 1.5 eV too high. So a change in the barrier for electrons between insulators was no better than predicting none.", "caveats": ["By our own rule, a cell is partly crystallised if its cations' strongest Bragg peak is over half a perfect crystal's. Glassy ones have 0.15 to 0.4 of it, and some lie between.", "The hybrid's gaps of these glasses can miss those of real films by about 2 eV either way. Silica's is 9.9 eV against a measured 8.9 (Afanas'ev and Stesmans, 2000), and MgO's barriers on GaN are 2.3 eV for holes and 0.1 for electrons, against a measured 1.2 and 2.8 (Supardan and colleagues, 2019)."], "against_photoemission": "This very pair wasn't compared. In the check's La₂O₃ on GaN, the barrier for holes is 0.97 eV below one group's measured value. Nitrogen moves the valence edge, and this design may miss by another amount.", "quench_ps": 13.8, "partly_crystallised": false, "strongest_bragg_peak_of_the_cations": 0.402, "barriers_ev": {"electrons": 0.591, "holes": -0.154}, "r2scan_gap_at_one_k_point_ev": 1.83, "largest_force_left_ev_angstrom": 0.236, "structure_from_learned_potential": {"lattice_angstrom": [[9.567, 5.524, 0.0], [-9.567, 5.524, 0.0], [0.0, 0.0, 49.5]], "sites_fractional": [["Ga", 0.0245, 0.5205, 0.5665], ["Ga", 0.171, 0.8404, 0.5576], ["Ga", 0.0044, 0.0046, 0.5688], ["Ga", 0.16, 0.3313, 0.569], ["Ga", 0.3074, 0.6545, 0.5667], ["Ga", 0.3401, 0.1752, 0.5691], ["Ga", 0.4969, 0.5021, 0.5684], ["Ga", 0.669, 0.8323, 0.5597], ["Ga", 0.4969, 0.9902, 0.5673], ["Ga", 0.6799, 0.3461, 0.5711], ["Ga", 0.8548, 0.6738, 0.5679], ["Ga", 0.8265, 0.164, 0.5684], ["N", 0.1701, 0.6783, 0.5478], ["N", 0.3394, 0.0082, 0.5539], ["N", 0.1701, 0.1697, 0.5552], ["N", 0.3283, 0.4975, 0.5545], ["N", 0.494, 0.821, 0.5544], ["N", 0.508, 0.3409, 0.5554], ["N", 0.676, 0.6665, 0.5559], ["N", 0.8352, 0.0022, 0.5539], ["N", 0.661, 0.1657, 0.5555], ["N", 0.8462, 0.5053, 0.5544], ["N", 0.0045, 0.8427, 0.5526], ["N", 0.996, 0.3344, 0.5551], ["Ga", 0.1663, 0.6658, 0.5105], ["Ga", 0.3365, 0.004, 0.5136], ["Ga", 0.1678, 0.1677, 0.5154], ["Ga", 0.3323, 0.4987, 0.5149], ["Ga", 0.497, 0.8316, 0.5138], ["Ga", 0.5019, 0.3342, 0.5156], ["Ga", 0.6674, 0.6637, 0.5143], ["Ga", 0.8359, 0.003, 0.5138], ["Ga", 0.6666, 0.168, 0.5155], ["Ga", 0.8347, 0.4995, 0.515], ["Ga", 0.9981, 0.8342, 0.5131], ["Ga", 0.9997, 0.3335, 0.5152], ["N", 0.0, 0.5, 0.5014], ["N", 0.1667, 0.8333, 0.5014], ["N", 0.0, 0.0, 0.5014], ["N", 0.1667, 0.3333, 0.5014], ["N", 0.3333, 0.6667, 0.5014], ["N", 0.3333, 0.1667, 0.5014], ["N", 0.5, 0.5, 0.5014], ["N", 0.6667, 0.8333, 0.5014], ["N", 0.5, 0.0, 0.5014], ["N", 0.6667, 0.3333, 0.5014], ["N", 0.8333, 0.6667, 0.5014], ["N", 0.8333, 0.1667, 0.5014], ["Ga", 0.0, 0.5, 0.4619], ["Ga", 0.1667, 0.8333, 0.4619], ["Ga", 0.0, 0.0, 0.4619], ["Ga", 0.1667, 0.3333, 0.4619], ["Ga", 0.3333, 0.6667, 0.4619], ["Ga", 0.3333, 0.1667, 0.4619], ["Ga", 0.5, 0.5, 0.4619], ["Ga", 0.6667, 0.8333, 0.4619], ["Ga", 0.5, 0.0, 0.4619], ["Ga", 0.6667, 0.3333, 0.4619], ["Ga", 0.8333, 0.6667, 0.4619], ["Ga", 0.8333, 0.1667, 0.4619], ["N", 0.1667, 0.6667, 0.449], ["N", 0.3333, 1.0, 0.449], ["N", 0.1667, 0.1667, 0.449], ["N", 0.3333, 0.5, 0.449], ["N", 0.5, 0.8333, 0.449], ["N", 0.5, 0.3333, 0.449], ["N", 0.6667, 0.6667, 0.449], ["N", 0.8333, 1.0, 0.449], ["N", 0.6667, 0.1667, 0.449], ["N", 0.8333, 0.5, 0.449], ["N", 0.0, 0.8333, 0.449], ["N", 1.0, 0.3333, 0.449], ["Ga", 0.1667, 0.6667, 0.4094], ["Ga", 0.3333, 1.0, 0.4094], ["Ga", 0.1667, 0.1667, 0.4094], ["Ga", 0.3333, 0.5, 0.4094], ["Ga", 0.5, 0.8333, 0.4094], ["Ga", 0.5, 0.3333, 0.4094], ["Ga", 0.6667, 0.6667, 0.4094], ["Ga", 0.8333, 1.0, 0.4094], ["Ga", 0.6667, 0.1667, 0.4094], ["Ga", 0.8333, 0.5, 0.4094], ["Ga", 0.0, 0.8333, 0.4094], ["Ga", 1.0, 0.3333, 0.4094], ["N", 0.0, 0.5, 0.3965], ["N", 0.1667, 0.8333, 0.3965], ["N", 0.0, 0.0, 0.3965], ["N", 0.1667, 0.3333, 0.3965], ["N", 0.3333, 0.6667, 0.3965], ["N", 0.3333, 0.1667, 0.3965], ["N", 0.5, 0.5, 0.3965], ["N", 0.6667, 0.8333, 0.3965], ["N", 0.5, 0.0, 0.3965], ["N", 0.6667, 0.3333, 0.3965], ["N", 0.8333, 0.6667, 0.3965], ["N", 0.8333, 0.1667, 0.3965], ["Ga", 0.0, 0.5, 0.3569], ["Ga", 0.1667, 0.8333, 0.3569], ["Ga", 0.0, 0.0, 0.3569], ["Ga", 0.1667, 0.3333, 0.3569], ["Ga", 0.3333, 0.6667, 0.3569], ["Ga", 0.3333, 0.1667, 0.3569], ["Ga", 0.5, 0.5, 0.3569], ["Ga", 0.6667, 0.8333, 0.3569], ["Ga", 0.5, 0.0, 0.3569], ["Ga", 0.6667, 0.3333, 0.3569], ["Ga", 0.8333, 0.6667, 0.3569], ["Ga", 0.8333, 0.1667, 0.3569], ["N", 0.1667, 0.6667, 0.344], ["N", 0.3333, 1.0, 0.344], ["N", 0.1667, 0.1667, 0.344], ["N", 0.3333, 0.5, 0.344], ["N", 0.5, 0.8333, 0.344], ["N", 0.5, 0.3333, 0.344], ["N", 0.6667, 0.6667, 0.344], ["N", 0.8333, 1.0, 0.344], ["N", 0.6667, 0.1667, 0.344], ["N", 0.8333, 0.5, 0.344], ["N", 0.0, 0.8333, 0.344], ["N", 1.0, 0.3333, 0.344], ["H", 0.3333, 1.0, 0.3234], ["H", 0.1667, 0.1667, 0.3234], ["H", 0.3333, 0.5, 0.3234], ["H", 0.5, 0.8333, 0.3234], ["H", 0.6667, 0.6667, 0.3234], ["H", 0.6667, 0.1667, 0.3234], ["H", 0.8333, 0.5, 0.3234], ["H", 0.0, 0.8333, 0.3234], ["H", 1.0, 0.3333, 0.3234], ["Ga", 0.9982, 0.4963, 0.997], ["Ga", 0.1909, 0.832, 0.9996], ["Ga", 0.0137, 0.9945, 0.9994], ["Ga", 0.1745, 0.3374, 0.9988], ["Ga", 0.356, 0.6838, 0.9967], ["Ga", 0.3361, 0.1724, 0.0089], ["Ga", 0.5038, 0.5234, 0.0005], ["Ga", 0.6543, 0.812, 0.0013], ["Ga", 0.483, 0.9797, 0.0021], ["Ga", 0.662, 0.3185, 0.9978], ["Ga", 0.8391, 0.6687, 0.9984], ["Ga", 0.8289, 0.1502, 0.9961], ["N", 0.1667, 0.6552, 0.012], ["N", 0.3347, 0.0065, 0.0156], ["N", 0.1667, 0.1687, 0.0137], ["N", 0.329, 0.4997, 0.0139], ["N", 0.508, 0.8367, 0.0168], ["N", 0.5043, 0.3424, 0.0103], ["N", 0.6804, 0.6637, 0.0157], ["N", 0.8353, 0.9868, 0.0098], ["N", 0.6621, 0.1529, 0.011], ["N", 0.8291, 0.4922, 0.0102], ["N", 0.0136, 0.8275, 0.0116], ["N", 0.9957, 0.3242, 0.0092], ["Ga", 0.1668, 0.6639, 0.0514], ["Ga", 0.333, 0.9984, 0.0546], ["Ga", 0.1642, 0.1673, 0.0535], ["Ga", 0.3323, 0.5007, 0.0524], ["Ga", 0.5001, 0.8323, 0.0543], ["Ga", 0.5041, 0.3382, 0.0526], ["Ga", 0.6689, 0.6668, 0.0536], ["Ga", 0.8326, 0.9978, 0.0511], ["Ga", 0.6665, 0.1642, 0.0515], ["Ga", 0.8336, 0.5, 0.051], ["Ga", 0.0014, 0.8315, 0.0517], ["Ga", 0.9994, 0.3326, 0.0508], ["N", 0.0, 0.5, 0.0654], ["N", 0.1667, 0.8333, 0.0654], ["N", 0.0, 0.0, 0.0654], ["N", 0.1667, 0.3333, 0.0654], ["N", 0.3333, 0.6667, 0.0654], ["N", 0.3333, 0.1667, 0.0654], ["N", 0.5, 0.5, 0.0654], ["N", 0.6667, 0.8333, 0.0654], ["N", 0.5, 0.0, 0.0654], ["N", 0.6667, 0.3333, 0.0654], ["N", 0.8333, 0.6667, 0.0654], ["N", 0.8333, 0.1667, 0.0654], ["Ga", 0.0, 0.5, 0.1049], ["Ga", 0.1667, 0.8333, 0.1049], ["Ga", 0.0, 0.0, 0.1049], ["Ga", 0.1667, 0.3333, 0.1049], ["Ga", 0.3333, 0.6667, 0.1049], ["Ga", 0.3333, 0.1667, 0.1049], ["Ga", 0.5, 0.5, 0.1049], ["Ga", 0.6667, 0.8333, 0.1049], ["Ga", 0.5, 0.0, 0.1049], ["Ga", 0.6667, 0.3333, 0.1049], ["Ga", 0.8333, 0.6667, 0.1049], ["Ga", 0.8333, 0.1667, 0.1049], ["N", 0.1667, 0.6667, 0.1179], ["N", 0.3333, 1.0, 0.1179], ["N", 0.1667, 0.1667, 0.1179], ["N", 0.3333, 0.5, 0.1179], ["N", 0.5, 0.8333, 0.1179], ["N", 0.5, 0.3333, 0.1179], ["N", 0.6667, 0.6667, 0.1179], ["N", 0.8333, 1.0, 0.1179], ["N", 0.6667, 0.1667, 0.1179], ["N", 0.8333, 0.5, 0.1179], ["N", 0.0, 0.8333, 0.1179], ["N", 1.0, 0.3333, 0.1179], ["Ga", 0.1667, 0.6667, 0.1574], ["Ga", 0.3333, 1.0, 0.1574], ["Ga", 0.1667, 0.1667, 0.1574], ["Ga", 0.3333, 0.5, 0.1574], ["Ga", 0.5, 0.8333, 0.1574], ["Ga", 0.5, 0.3333, 0.1574], ["Ga", 0.6667, 0.6667, 0.1574], ["Ga", 0.8333, 1.0, 0.1574], ["Ga", 0.6667, 0.1667, 0.1574], ["Ga", 0.8333, 0.5, 0.1574], ["Ga", 0.0, 0.8333, 0.1574], ["Ga", 1.0, 0.3333, 0.1574], ["N", 0.0, 0.5, 0.1703], ["N", 0.1667, 0.8333, 0.1703], ["N", 0.0, 0.0, 0.1703], ["N", 0.1667, 0.3333, 0.1703], ["N", 0.3333, 0.6667, 0.1703], ["N", 0.3333, 0.1667, 0.1703], ["N", 0.5, 0.5, 0.1703], ["N", 0.6667, 0.8333, 0.1703], ["N", 0.5, 0.0, 0.1703], ["N", 0.6667, 0.3333, 0.1703], ["N", 0.8333, 0.6667, 0.1703], ["N", 0.8333, 0.1667, 0.1703], ["Ga", 0.0, 0.5, 0.2099], ["Ga", 0.1667, 0.8333, 0.2099], ["Ga", 0.0, 0.0, 0.2099], ["Ga", 0.1667, 0.3333, 0.2099], ["Ga", 0.3333, 0.6667, 0.2099], ["Ga", 0.3333, 0.1667, 0.2099], ["Ga", 0.5, 0.5, 0.2099], ["Ga", 0.6667, 0.8333, 0.2099], ["Ga", 0.5, 0.0, 0.2099], ["Ga", 0.6667, 0.3333, 0.2099], ["Ga", 0.8333, 0.6667, 0.2099], ["Ga", 0.8333, 0.1667, 0.2099], ["N", 0.1667, 0.6667, 0.2228], ["N", 0.3333, 1.0, 0.2228], ["N", 0.1667, 0.1667, 0.2228], ["N", 0.3333, 0.5, 0.2228], ["N", 0.5, 0.8333, 0.2228], ["N", 0.5, 0.3333, 0.2228], ["N", 0.6667, 0.6667, 0.2228], ["N", 0.8333, 1.0, 0.2228], ["N", 0.6667, 0.1667, 0.2228], ["N", 0.8333, 0.5, 0.2228], ["N", 0.0, 0.8333, 0.2228], ["N", 1.0, 0.3333, 0.2228], ["H", 0.3333, 1.0, 0.2434], ["H", 0.1667, 0.1667, 0.2434], ["H", 0.3333, 0.5, 0.2434], ["H", 0.5, 0.8333, 0.2434], ["H", 0.6667, 0.6667, 0.2434], ["H", 0.6667, 0.1667, 0.2434], ["H", 0.8333, 0.5, 0.2434], ["H", 0.0, 0.8333, 0.2434], ["H", 1.0, 0.3333, 0.2434], ["O", 0.9881, 0.5043, 0.9587], ["La", 0.3186, 0.1706, 0.8226], ["La", 0.4435, 0.9744, 0.694], ["O", 0.9449, 0.5801, 0.7136], ["O", 0.7194, 0.1623, 0.7117], ["O", 0.8435, 0.849, 0.8914], ["La", 0.0007, 0.5867, 0.7582], ["O", 0.0699, 0.0075, 0.9638], ["La", 0.8637, 0.9117, 0.9375], ["O", 0.8535, 0.9191, 0.6927], ["O", 0.3868, 0.5016, 0.779], ["O", 0.45, 0.764, 0.8318], ["O", 0.7235, 0.2556, 0.83], ["La", 0.7454, 0.3813, 0.6908], ["O", 0.515, 0.3908, 0.8316], ["O", 0.3585, 0.1825, 0.6063], ["O", 0.9895, 0.9876, 0.605], ["La", 0.5374, 0.1519, 0.6246], ["N", 0.3758, 0.5519, 0.6604], ["O", 0.1395, 0.0881, 0.7882], ["La", 0.2158, 0.5919, 0.6826], ["O", 0.4399, 0.9781, 0.7402], ["O", 0.4916, 0.4107, 0.9271], ["La", 0.9754, 0.8025, 0.7053], ["La", 0.4359, 0.5897, 0.9332], ["O", 0.4994, 0.1877, 0.6687], ["O", 0.7582, 0.4299, 0.7703], ["N", 0.3476, 0.8471, 0.9727], ["O", 0.3745, 0.0454, 0.9267], ["O", 0.0297, 0.5599, 0.6543], ["La", 0.1713, 0.3117, 0.7692], ["O", 0.9962, 0.3116, 0.8872], ["La", 0.029, 0.1059, 0.8684], ["La", 0.5638, 0.0304, 0.94], ["O", 0.1072, 0.8041, 0.9051], ["O", 0.2121, 0.3441, 0.9611], ["La", 0.7727, 0.2512, 0.874], ["O", 0.2246, 0.9741, 0.7053], ["Ca", 0.1274, 0.7418, 0.6264], ["La", 0.5083, 0.3963, 0.8795], ["O", 0.613, 0.842, 0.924], ["O", 0.1261, 0.6475, 0.8567], ["N", 0.7107, 0.3708, 0.6092], ["La", 0.2617, 0.0286, 0.7537], ["La", 0.4627, 0.7616, 0.7547], ["La", 0.9361, 0.8502, 0.7997], ["La", 0.5392, 0.4379, 0.7542], ["O", 0.1473, 0.2048, 0.6717], ["La", 0.6422, 0.174, 0.7549], ["O", 0.9121, 0.689, 0.6037], ["O", 0.5965, 0.6475, 0.7337], ["O", 0.4626, 0.9382, 0.6031], ["Ca", 0.4886, 0.5807, 0.8206], ["O", 0.7909, 0.0399, 0.8528], ["O", 0.821, 0.1218, 0.9578], ["O", 0.0164, 0.8155, 0.7518], ["O", 0.1271, 0.3133, 0.6061], ["La", 0.6047, 0.6996, 0.6882], ["O", 0.6668, 0.8, 0.6401], ["O", 0.887, 0.2358, 0.661], ["O", 0.4632, 0.5847, 0.8798], ["O", 0.9834, 0.6667, 0.8039], ["O", 0.31, 0.1631, 0.8782], ["La", 0.6044, 0.0103, 0.8216], ["O", 0.73, 0.5813, 0.6741], ["La", 0.4393, 0.7177, 0.625], ["O", 0.571, 0.3151, 0.7209], ["O", 0.8217, 0.6902, 0.9608], ["La", 0.2611, 0.1688, 0.9366], ["La", 0.0258, 0.3265, 0.9358], ["O", 0.8052, 0.1399, 0.6054], ["La", 0.2298, 0.7594, 0.8182], ["N", 0.5168, 0.6728, 0.9757], ["Ca", 0.1648, 0.71, 0.9396], ["La", 0.7452, 0.4672, 0.8156], ["La", 0.9519, 0.3798, 0.6232], ["La", 0.8727, 0.0212, 0.6361], ["O", 0.3754, 0.9922, 0.8332], ["O", 0.6398, 0.2726, 0.9608], ["O", 0.2184, 0.5548, 0.9179], ["La", 0.9492, 0.7141, 0.8736], ["O", 0.0552, 0.1265, 0.9157], ["O", 0.7221, 0.6738, 0.8135], ["O", 0.2391, 0.6962, 0.7726], ["O", 0.4539, 0.1881, 0.7808], ["La", 0.2882, 0.325, 0.6343], ["Ca", 0.3292, 0.2116, 0.6958], ["La", 0.3246, 0.9675, 0.883], ["O", 0.0527, 0.9208, 0.8421], ["O", 0.0431, 0.3365, 0.7368], ["La", 0.2081, 0.4997, 0.8706], ["O", 0.5743, 0.0359, 0.8904], ["N", 0.1726, 0.5992, 0.5974], ["La", 0.7094, 0.5802, 0.6271], ["O", 0.4894, 0.5269, 0.6053], ["O", 0.1988, 0.311, 0.844], ["O", 0.3189, 0.7987, 0.6571], ["La", 0.741, 0.4781, 0.9377], ["O", 0.6336, 0.9742, 0.7781], ["La", 0.9423, 0.1676, 0.7006], ["O", 0.4246, 0.7545, 0.7082], ["O", 0.2898, 0.2518, 0.7394], ["N", 0.7546, 0.4605, 0.8889], ["La", 0.6315, 0.8381, 0.8782]]}, "structure_after_r2scan": {"lattice_angstrom": [[9.567, 5.524, 0.0], [-9.567, 5.524, 0.0], [0.0, 0.0, 49.5]], "sites_fractional": [["Ga", 0.0224, 0.5235, 0.5654], ["Ga", 0.1717, 0.8238, 0.5639], ["Ga", 0.0053, 0.0025, 0.5701], ["Ga", 0.1577, 0.3349, 0.5682], ["Ga", 0.3088, 0.6615, 0.5649], ["Ga", 0.3345, 0.1721, 0.5689], ["Ga", 0.4919, 0.5022, 0.5683], ["Ga", 0.6678, 0.8338, 0.5605], ["Ga", 0.4996, 0.997, 0.5679], ["Ga", 0.6745, 0.3461, 0.5718], ["Ga", 0.848, 0.6743, 0.5687], ["Ga", 0.8287, 0.1672, 0.5691], ["N", 0.1676, 0.6721, 0.5455], ["N", 0.334, 0.002, 0.5551], ["N", 0.1666, 0.171, 0.5552], ["N", 0.3262, 0.5011, 0.5541], ["N", 0.4949, 0.8265, 0.5544], ["N", 0.5033, 0.3402, 0.5554], ["N", 0.6713, 0.6665, 0.5555], ["N", 0.8359, 0.0026, 0.5546], ["N", 0.6633, 0.169, 0.5556], ["N", 0.8422, 0.5066, 0.5551], ["N", 0.0087, 0.84, 0.5544], ["N", 0.9941, 0.3376, 0.5546], ["Ga", 0.1661, 0.6667, 0.5093], ["Ga", 0.3332, 0.0008, 0.515], ["Ga", 0.1671, 0.1675, 0.5155], ["Ga", 0.3318, 0.4993, 0.5148], ["Ga", 0.4972, 0.8324, 0.514], ["Ga", 0.5012, 0.3338, 0.5158], ["Ga", 0.6674, 0.6642, 0.5145], ["Ga", 0.8363, 0.003, 0.5144], ["Ga", 0.6666, 0.1683, 0.5158], ["Ga", 0.8345, 0.5001, 0.5154], ["Ga", 0.0012, 0.8344, 0.5148], ["Ga", 0.9993, 0.3341, 0.5151], ["N", 0.0, 0.5, 0.5014], ["N", 0.1667, 0.8333, 0.5014], ["N", 0.0, 0.0, 0.5014], ["N", 0.1667, 0.3333, 0.5014], ["N", 0.3333, 0.6667, 0.5014], ["N", 0.3333, 0.1667, 0.5014], ["N", 0.5, 0.5, 0.5014], ["N", 0.6667, 0.8333, 0.5014], ["N", 0.5, 0.0, 0.5014], ["N", 0.6667, 0.3333, 0.5014], ["N", 0.8333, 0.6667, 0.5014], ["N", 0.8333, 0.1667, 0.5014], ["Ga", 0.0, 0.5, 0.4619], ["Ga", 0.1667, 0.8333, 0.4619], ["Ga", 0.0, 0.0, 0.4619], ["Ga", 0.1667, 0.3333, 0.4619], ["Ga", 0.3333, 0.6667, 0.4619], ["Ga", 0.3333, 0.1667, 0.4619], ["Ga", 0.5, 0.5, 0.4619], ["Ga", 0.6667, 0.8333, 0.4619], ["Ga", 0.5, 0.0, 0.4619], ["Ga", 0.6667, 0.3333, 0.4619], ["Ga", 0.8333, 0.6667, 0.4619], ["Ga", 0.8333, 0.1667, 0.4619], ["N", 0.1667, 0.6667, 0.449], ["N", 0.3333, 1.0, 0.449], ["N", 0.1667, 0.1667, 0.449], ["N", 0.3333, 0.5, 0.449], ["N", 0.5, 0.8333, 0.449], ["N", 0.5, 0.3333, 0.449], ["N", 0.6667, 0.6667, 0.449], ["N", 0.8333, 1.0, 0.449], ["N", 0.6667, 0.1667, 0.449], ["N", 0.8333, 0.5, 0.449], ["N", 0.0, 0.8333, 0.449], ["N", 1.0, 0.3333, 0.449], ["Ga", 0.1667, 0.6667, 0.4094], ["Ga", 0.3333, 1.0, 0.4094], ["Ga", 0.1667, 0.1667, 0.4094], ["Ga", 0.3333, 0.5, 0.4094], ["Ga", 0.5, 0.8333, 0.4094], ["Ga", 0.5, 0.3333, 0.4094], ["Ga", 0.6667, 0.6667, 0.4094], ["Ga", 0.8333, 1.0, 0.4094], ["Ga", 0.6667, 0.1667, 0.4094], ["Ga", 0.8333, 0.5, 0.4094], ["Ga", 0.0, 0.8333, 0.4094], ["Ga", 1.0, 0.3333, 0.4094], ["N", 0.0, 0.5, 0.3965], ["N", 0.1667, 0.8333, 0.3965], ["N", 0.0, 0.0, 0.3965], ["N", 0.1667, 0.3333, 0.3965], ["N", 0.3333, 0.6667, 0.3965], ["N", 0.3333, 0.1667, 0.3965], ["N", 0.5, 0.5, 0.3965], ["N", 0.6667, 0.8333, 0.3965], ["N", 0.5, 0.0, 0.3965], ["N", 0.6667, 0.3333, 0.3965], ["N", 0.8333, 0.6667, 0.3965], ["N", 0.8333, 0.1667, 0.3965], ["Ga", 0.0, 0.5, 0.3569], ["Ga", 0.1667, 0.8333, 0.3569], ["Ga", 0.0, 0.0, 0.3569], ["Ga", 0.1667, 0.3333, 0.3569], ["Ga", 0.3333, 0.6667, 0.3569], ["Ga", 0.3333, 0.1667, 0.3569], ["Ga", 0.5, 0.5, 0.3569], ["Ga", 0.6667, 0.8333, 0.3569], ["Ga", 0.5, 0.0, 0.3569], ["Ga", 0.6667, 0.3333, 0.3569], ["Ga", 0.8333, 0.6667, 0.3569], ["Ga", 0.8333, 0.1667, 0.3569], ["N", 0.1667, 0.6667, 0.344], ["N", 0.3333, 1.0, 0.344], ["N", 0.1667, 0.1667, 0.344], ["N", 0.3333, 0.5, 0.344], ["N", 0.5, 0.8333, 0.344], ["N", 0.5, 0.3333, 0.344], ["N", 0.6667, 0.6667, 0.344], ["N", 0.8333, 1.0, 0.344], ["N", 0.6667, 0.1667, 0.344], ["N", 0.8333, 0.5, 0.344], ["N", 0.0, 0.8333, 0.344], ["N", 1.0, 0.3333, 0.344], ["H", 0.3333, 1.0, 0.3234], ["H", 0.1667, 0.1667, 0.3234], ["H", 0.3333, 0.5, 0.3234], ["H", 0.5, 0.8333, 0.3234], ["H", 0.6667, 0.6667, 0.3234], ["H", 0.6667, 0.1667, 0.3234], ["H", 0.8333, 0.5, 0.3234], ["H", 0.0, 0.8333, 0.3234], ["H", 1.0, 0.3333, 0.3234], ["Ga", 0.9961, 0.4981, 0.9975], ["Ga", 0.1895, 0.8318, 0.9997], ["Ga", 0.0102, 0.9941, 0.9993], ["Ga", 0.1712, 0.338, 0.9985], ["Ga", 0.3535, 0.6847, 0.9968], ["Ga", 0.3347, 0.1728, 0.0084], ["Ga", 0.502, 0.5237, 0.0003], ["Ga", 0.6524, 0.8114, 0.0012], ["Ga", 0.4819, 0.9804, 0.002], ["Ga", 0.661, 0.3198, 0.9975], ["Ga", 0.8361, 0.6681, 0.9982], ["Ga", 0.8248, 0.1496, 0.9963], ["N", 0.1655, 0.6557, 0.0126], ["N", 0.3333, 0.007, 0.0156], ["N", 0.1651, 0.1689, 0.0133], ["N", 0.3272, 0.4995, 0.0138], ["N", 0.5064, 0.8364, 0.0167], ["N", 0.503, 0.3429, 0.0106], ["N", 0.6782, 0.6639, 0.0158], ["N", 0.833, 0.9867, 0.0102], ["N", 0.6598, 0.154, 0.0112], ["N", 0.8268, 0.4927, 0.0107], ["N", 0.0119, 0.8276, 0.0115], ["N", 0.9929, 0.3242, 0.0095], ["Ga", 0.1667, 0.6639, 0.0516], ["Ga", 0.3329, 0.9987, 0.0544], ["Ga", 0.1639, 0.1675, 0.0532], ["Ga", 0.3319, 0.5006, 0.0522], ["Ga", 0.5, 0.8324, 0.0542], ["Ga", 0.5041, 0.3385, 0.0523], ["Ga", 0.6687, 0.6668, 0.0536], ["Ga", 0.8322, 0.9976, 0.051], ["Ga", 0.6662, 0.1645, 0.0514], ["Ga", 0.833, 0.5001, 0.0509], ["Ga", 0.0012, 0.8313, 0.0514], ["Ga", 0.9989, 0.3326, 0.0506], ["N", 0.0, 0.5, 0.0654], ["N", 0.1667, 0.8333, 0.0654], ["N", 0.0, 0.0, 0.0654], ["N", 0.1667, 0.3333, 0.0654], ["N", 0.3333, 0.6667, 0.0654], ["N", 0.3333, 0.1667, 0.0654], ["N", 0.5, 0.5, 0.0654], ["N", 0.6667, 0.8333, 0.0654], ["N", 0.5, 0.0, 0.0654], ["N", 0.6667, 0.3333, 0.0654], ["N", 0.8333, 0.6667, 0.0654], ["N", 0.8333, 0.1667, 0.0654], ["Ga", 0.0, 0.5, 0.1049], ["Ga", 0.1667, 0.8333, 0.1049], ["Ga", 0.0, 0.0, 0.1049], ["Ga", 0.1667, 0.3333, 0.1049], ["Ga", 0.3333, 0.6667, 0.1049], ["Ga", 0.3333, 0.1667, 0.1049], ["Ga", 0.5, 0.5, 0.1049], ["Ga", 0.6667, 0.8333, 0.1049], ["Ga", 0.5, 0.0, 0.1049], ["Ga", 0.6667, 0.3333, 0.1049], ["Ga", 0.8333, 0.6667, 0.1049], ["Ga", 0.8333, 0.1667, 0.1049], ["N", 0.1667, 0.6667, 0.1179], ["N", 0.3333, 1.0, 0.1179], ["N", 0.1667, 0.1667, 0.1179], ["N", 0.3333, 0.5, 0.1179], ["N", 0.5, 0.8333, 0.1179], ["N", 0.5, 0.3333, 0.1179], ["N", 0.6667, 0.6667, 0.1179], ["N", 0.8333, 1.0, 0.1179], ["N", 0.6667, 0.1667, 0.1179], ["N", 0.8333, 0.5, 0.1179], ["N", 0.0, 0.8333, 0.1179], ["N", 1.0, 0.3333, 0.1179], ["Ga", 0.1667, 0.6667, 0.1574], ["Ga", 0.3333, 1.0, 0.1574], ["Ga", 0.1667, 0.1667, 0.1574], ["Ga", 0.3333, 0.5, 0.1574], ["Ga", 0.5, 0.8333, 0.1574], ["Ga", 0.5, 0.3333, 0.1574], ["Ga", 0.6667, 0.6667, 0.1574], ["Ga", 0.8333, 1.0, 0.1574], ["Ga", 0.6667, 0.1667, 0.1574], ["Ga", 0.8333, 0.5, 0.1574], ["Ga", 0.0, 0.8333, 0.1574], ["Ga", 1.0, 0.3333, 0.1574], ["N", 0.0, 0.5, 0.1703], ["N", 0.1667, 0.8333, 0.1703], ["N", 0.0, 0.0, 0.1703], ["N", 0.1667, 0.3333, 0.1703], ["N", 0.3333, 0.6667, 0.1703], ["N", 0.3333, 0.1667, 0.1703], ["N", 0.5, 0.5, 0.1703], ["N", 0.6667, 0.8333, 0.1703], ["N", 0.5, 0.0, 0.1703], ["N", 0.6667, 0.3333, 0.1703], ["N", 0.8333, 0.6667, 0.1703], ["N", 0.8333, 0.1667, 0.1703], ["Ga", 0.0, 0.5, 0.2099], ["Ga", 0.1667, 0.8333, 0.2099], ["Ga", 0.0, 0.0, 0.2099], ["Ga", 0.1667, 0.3333, 0.2099], ["Ga", 0.3333, 0.6667, 0.2099], ["Ga", 0.3333, 0.1667, 0.2099], ["Ga", 0.5, 0.5, 0.2099], ["Ga", 0.6667, 0.8333, 0.2099], ["Ga", 0.5, 0.0, 0.2099], ["Ga", 0.6667, 0.3333, 0.2099], ["Ga", 0.8333, 0.6667, 0.2099], ["Ga", 0.8333, 0.1667, 0.2099], ["N", 0.1667, 0.6667, 0.2228], ["N", 0.3333, 1.0, 0.2228], ["N", 0.1667, 0.1667, 0.2228], ["N", 0.3333, 0.5, 0.2228], ["N", 0.5, 0.8333, 0.2228], ["N", 0.5, 0.3333, 0.2228], ["N", 0.6667, 0.6667, 0.2228], ["N", 0.8333, 1.0, 0.2228], ["N", 0.6667, 0.1667, 0.2228], ["N", 0.8333, 0.5, 0.2228], ["N", 0.0, 0.8333, 0.2228], ["N", 1.0, 0.3333, 0.2228], ["H", 0.3333, 1.0, 0.2434], ["H", 0.1667, 0.1667, 0.2434], ["H", 0.3333, 0.5, 0.2434], ["H", 0.5, 0.8333, 0.2434], ["H", 0.6667, 0.6667, 0.2434], ["H", 0.6667, 0.1667, 0.2434], ["H", 0.8333, 0.5, 0.2434], ["H", 0.0, 0.8333, 0.2434], ["H", 1.0, 0.3333, 0.2434], ["O", 0.9844, 0.5101, 0.9599], ["La", 0.2774, 0.1741, 0.8217], ["La", 0.3955, 0.9844, 0.6966], ["O", 0.8908, 0.5768, 0.714], ["O", 0.6489, 0.1417, 0.7133], ["O", 0.8199, 0.8528, 0.8919], ["La", 0.9504, 0.5708, 0.7577], ["O", 0.0565, 0.0055, 0.9634], ["La", 0.8472, 0.9155, 0.938], ["O", 0.8116, 0.9296, 0.6942], ["O", 0.3534, 0.5058, 0.7807], ["O", 0.4085, 0.7597, 0.8341], ["O", 0.6915, 0.256, 0.8291], ["La", 0.6869, 0.3769, 0.6922], ["O", 0.4797, 0.3924, 0.8312], ["O", 0.3444, 0.1862, 0.6059], ["O", 0.9988, 0.0007, 0.6067], ["La", 0.5134, 0.1545, 0.6271], ["N", 0.3483, 0.5601, 0.6602], ["O", 0.0913, 0.1043, 0.7885], ["La", 0.1903, 0.6049, 0.6817], ["O", 0.3713, 0.9714, 0.743], ["O", 0.4702, 0.4093, 0.9271], ["La", 0.9278, 0.8009, 0.7067], ["La", 0.4136, 0.5899, 0.934], ["O", 0.4538, 0.2054, 0.6683], ["O", 0.7057, 0.4281, 0.7703], ["N", 0.344, 0.8459, 0.9732], ["O", 0.3384, 0.0206, 0.9272], ["O", 0.0073, 0.5773, 0.6534], ["La", 0.1258, 0.3321, 0.7701], ["O", 0.9703, 0.3173, 0.8881], ["La", 0.0032, 0.1122, 0.8695], ["La", 0.5401, 0.0256, 0.9383], ["O", 0.0739, 0.8017, 0.9046], ["O", 0.2018, 0.3497, 0.9608], ["La", 0.7479, 0.2542, 0.873], ["O", 0.1724, 0.9846, 0.7042], ["Ca", 0.1043, 0.7628, 0.6277], ["La", 0.4766, 0.3963, 0.8791], ["O", 0.589, 0.8454, 0.9241], ["O", 0.1025, 0.6599, 0.8565], ["N", 0.6945, 0.3688, 0.61], ["La", 0.2057, 0.0457, 0.7523], ["La", 0.4148, 0.7545, 0.7552], ["La", 0.9029, 0.8533, 0.8013], ["La", 0.4889, 0.4382, 0.7541], ["O", 0.09, 0.2017, 0.665], ["La", 0.5796, 0.1672, 0.7575], ["O", 0.8857, 0.6934, 0.6052], ["O", 0.5471, 0.6526, 0.7341], ["O", 0.4778, 0.9571, 0.604], ["Ca", 0.4545, 0.5838, 0.8219], ["O", 0.7657, 0.0442, 0.8534], ["O", 0.8099, 0.1188, 0.9586], ["O", 0.9774, 0.8206, 0.7527], ["O", 0.1292, 0.3513, 0.6045], ["La", 0.5693, 0.7123, 0.6889], ["O", 0.6548, 0.8028, 0.6389], ["O", 0.8202, 0.2531, 0.6647], ["O", 0.4374, 0.587, 0.8813], ["O", 0.9441, 0.6635, 0.8045], ["O", 0.2783, 0.1619, 0.8827], ["La", 0.5649, 0.0056, 0.8236], ["O", 0.6864, 0.5845, 0.6762], ["La", 0.4225, 0.7324, 0.6251], ["O", 0.5014, 0.2915, 0.7222], ["O", 0.8133, 0.689, 0.9611], ["La", 0.2412, 0.165, 0.9346], ["La", 0.0086, 0.3299, 0.9365], ["O", 0.8164, 0.1504, 0.6061], ["La", 0.1925, 0.7556, 0.8166], ["N", 0.5157, 0.6725, 0.9755], ["Ca", 0.1472, 0.7212, 0.939], ["La", 0.7074, 0.4683, 0.8161], ["La", 0.9154, 0.3826, 0.6259], ["La", 0.8749, 0.0298, 0.6378], ["O", 0.34, 0.994, 0.8314], ["O", 0.6318, 0.275, 0.9606], ["O", 0.2002, 0.5635, 0.9181], ["La", 0.917, 0.7141, 0.8727], ["O", 0.0294, 0.1294, 0.9167], ["O", 0.6926, 0.6858, 0.8187], ["O", 0.1808, 0.6453, 0.7738], ["O", 0.3991, 0.2007, 0.7801], ["La", 0.2693, 0.3331, 0.6331], ["Ca", 0.2728, 0.2191, 0.6943], ["La", 0.29, 0.9612, 0.8816], ["O", 0.0333, 0.9324, 0.8418], ["O", 0.9658, 0.3342, 0.7409], ["La", 0.1848, 0.5116, 0.8713], ["O", 0.5435, 0.0346, 0.8883], ["N", 0.1769, 0.6556, 0.5953], ["La", 0.6849, 0.5895, 0.6287], ["O", 0.4772, 0.5322, 0.6047], ["O", 0.1777, 0.3207, 0.8465], ["O", 0.3008, 0.8186, 0.6565], ["La", 0.7139, 0.479, 0.9367], ["O", 0.5719, 0.9653, 0.7795], ["La", 0.8699, 0.169, 0.7034], ["O", 0.3845, 0.7637, 0.7087], ["O", 0.2297, 0.2693, 0.7373], ["N", 0.7237, 0.4613, 0.8874], ["La", 0.6093, 0.8391, 0.8783]]}, "definitions": "The barrier for holes is the channel's valence edge less the insulator's, and that for electrons is the insulator's conduction edge less the channel's. By our own rule, the glass's valence edge passes over one filled level for every 20 anions, which in oxides usually puts it 0.2 to 0.7 eV under the highest, and with nitrogen can put it further. Its conduction edge passes over up to as many empty levels that are spread over fewer than ten atoms.", "run_times": ["r²SCAN and HSE06 on the channel's crystal (4 atoms): 11 s on 16 vCPUs (Intel Xeon).", "melt, quench and vibrations of the glass with PET-MAD, 6 runs (93 atoms): 1,504 to 1,628 s each on 4 vCPUs (AMD EPYC).", "r²SCAN relaxation of the glass in the DFT code, 6 runs (93 atoms): 312 to 1,517 s each on 16 vCPUs (Intel Xeon).", "levels of the glass in the DFT code, once with HSE06 and twice with dielectric-dependent PBE0, 6 runs (93 atoms): 301 to 491 s each on 16 vCPUs (AMD EPYC, Intel Xeon).", "melt and quench of the insulator on the channel with PET-MAD, 10 runs (272 atoms): 555 to 3,339 s each on 16 vCPUs (AMD EPYC, Intel Xeon).", "r²SCAN relaxation of the stack in the DFT code, 10 runs (362 atoms): 483 to 1,519 s each on 16 vCPUs (AMD EPYC, Intel Xeon)."]}